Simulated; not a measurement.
{"formula": "Mg3Ge2O5(OH)4", "space_group": "P31m", "property": "electric field gradients and quadrupole couplings", "method": {"name": "r²SCAN+rVV10", "program": "dft", "known_error": "In our tests on 74 crystals, 83 quadrupole couplings of various elements lay typically 10% from the measured ones, and within 25% four times in five, though small ones can be far off."}, "notes": ["The gradients are for atoms at rest. Vzz is the tensor's principal value of largest size. A coupling is the size of eQVzz/h, for the isotope's tabulated quadrupole moment Q (Stone, IAEA, INDC(NDS)-0833, 2021). A site's number counts its element's sites in the structure's order.", "Our tests had no ²H. Where water or a CH₃, NH₃ or NH₄ group turns, a measured coupling is an average, and can be far smaller.", "The remaining notes are on the crystal's structure and ground state.", "The gap in r²SCAN+rVV10 is typically 20 to 30% too narrow, by our tests."], "structure": {"cell": {"a": 5.4, "c": 7.397}, "sites": [["Mg", "3c", 0.33, 0, 0], ["Ge", "2b", "1/3", "2/3", 0.3888], ["O", "1a", 0, 0, 0.1528], ["O", "2b", "1/3", "2/3", 0.1573], ["O", "3c", 0.5811, 0, 0.4837], ["O", "3c", 0.6647, 0, 0.8726], ["H", "1a", 0, 0, 0.2827], ["H", "3c", 0.6575, 0, 0.7423]], "relaxed_in": "r²SCAN+rVV10", "starting_structure": "a calculated one from the Open Quantum Materials Database"}, "values": {"sites": {"Mg": {"Vzz_1e21_V_per_m2": 0.85, "asymmetry": 0.33, "Vzz_axis": "at 57° to its shortest bond (to O)", "isotope": "25Mg", "quadrupole_coupling_size_MHz": 4.07, "highest_NQR_line_MHz": 1.2}, "Ge": {"Vzz_1e21_V_per_m2": -6.09, "asymmetry": 0.0, "isotope": "73Ge", "quadrupole_coupling_size_MHz": 28.8, "highest_NQR_line_MHz": 4.81}, "O1": {"Vzz_1e21_V_per_m2": 13.6, "asymmetry": 0.0, "isotope": "17O", "quadrupole_coupling_size_MHz": 8.43, "highest_NQR_line_MHz": 2.53}, "O2": {"Vzz_1e21_V_per_m2": 9.91, "asymmetry": 0.0, "isotope": "17O", "quadrupole_coupling_size_MHz": 6.13, "highest_NQR_line_MHz": 1.84}, "O3": {"Vzz_1e21_V_per_m2": 10.7, "asymmetry": 0.73, "isotope": "17O", "quadrupole_coupling_size_MHz": 6.65, "highest_NQR_line_MHz": 1.84}, "O4": {"Vzz_1e21_V_per_m2": 12.1, "asymmetry": 0.0, "isotope": "17O", "quadrupole_coupling_size_MHz": 7.5, "highest_NQR_line_MHz": 2.25}, "H1": {"Vzz_1e21_V_per_m2": 4.59, "asymmetry": 0.0, "isotope": "2H", "quadrupole_coupling_size_MHz": 0.317, "highest_NQR_line_MHz": 0.238}, "H2": {"Vzz_1e21_V_per_m2": 4.23, "asymmetry": 0.01, "isotope": "2H", "quadrupole_coupling_size_MHz": 0.292, "highest_NQR_line_MHz": 0.22}}}, "ground_state": {"method": "r²SCAN+rVV10", "program": "dft", "energy_above_hull_meV_per_atom": 0, "magnetic_order": "none"}, "run_times": {"this_property": ["r²SCAN+rVV10 single point with electric field gradients (18 atoms, 245 k-points): 27 s on 4 vCPUs (Intel Xeon)."]}}